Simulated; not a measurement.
{"formula": "CaAg4P2", "space_group": "R-3m", "property": "electric field gradients and quadrupole couplings", "method": {"name": "r²SCAN", "program": "dft", "known_error": "In our tests on 74 crystals, 83 quadrupole couplings of various elements lay typically 10% from the measured ones, and within 25% four times in five, though small ones can be far off."}, "notes": ["The gradients are for atoms at rest. Vzz is the tensor's principal value of largest size. A coupling is the size of eQVzz/h, for the isotope's tabulated quadrupole moment Q (Stone, IAEA, INDC(NDS)-0833, 2021). A site's number counts its element's sites in the structure's order."], "caution": "Some of these results are doubtful; see the notes after them.", "values": {"sites": {"Ca": {"Vzz_1e21_V_per_m2": -0.01}, "Ag1": {"Vzz_1e21_V_per_m2": -2.33, "asymmetry": 0.0}, "Ag2": {"Vzz_1e21_V_per_m2": 13.7, "asymmetry": 0.0}, "P": {"Vzz_1e21_V_per_m2": 0.81, "asymmetry": 0.0}}}, "structure": {"cell": {"a": 4.437, "c": 23.173}, "sites": [["Ca", "3a", 0, 0, 0], ["Ag", "6c", 0, 0, 0.1457], ["Ag", "6c", 0, 0, 0.4227], ["P", "6c", 0, 0, 0.2591]], "relaxed_in": "r²SCAN", "starting_structure": "a guess, made by putting other elements into a structure that a learned potential had relaxed, and scaling its cell"}, "ground_state": {"method": "r²SCAN", "program": "dft", "energy_above_hull_meV_per_atom": 98, "magnetic_order": "none"}, "notes_on_the_results": {"notes": ["At Ag1, Ag2 and P, a coarser mesh of k-points may change the gradient by up to a quarter, or by 0.04 × 10²¹ V/m² where it is small.", "At Ca the asymmetry comes out as 0.00, with Vzz along c (towards a neighbouring Ag), and 43Ca's coupling and highest NQR line as 0.012 and 0.003 MHz. Only Vzz is given as a value, and it shows only that the gradient is near zero, since in a metal so small a one may be mostly the k-mesh's noise.", "The remaining notes are on the crystal's structure and ground state.", "The crystal's relaxation moved far from the starting structure.", "Another structure of this formula, one built by analogy with a form of CaCu₄P₂, in space group P4_2/mnm, lies 30 meV per atom below the crystal."]}, "run_times": {"this_property": ["r²SCAN single point with electric field gradients (7 atoms, 3,200 k-points): 18 s on 16 vCPUs (Intel Xeon).", "r²SCAN single point with electric field gradients (7 atoms, 1,372 k-points): 24 s on 4 vCPUs (Intel Xeon).", "Together these used 6.4 vCPU-minutes."]}}